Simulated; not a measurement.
{"formula": "BaSb(PO4)2", "space_group": "P-3", "property": "band gap", "method": {"name": "HSE06, without phonons or spin–orbit coupling, but for the values that name the coupling", "program": "dft", "known_error": "We have no test on such magnets, and in our tests on 44 magnetic insulators of 3d metals HSE06 missed the measured gap by 0.7 eV on average."}, "notes": ["Whether the gap is direct is judged in the zone of the magnetic cell, which is twice as large as the crystal's primitive cell and folds its bands.", "That is with the moments along c, and is only an estimate, since a magnet's band edges may be other states in the two methods.", "The remaining notes are on the crystal's structure and ground state.", "r²SCAN can choose the wrong magnetic order, or give one to a crystal that really has none."], "caution": "The crystal's structure or ground state is in some doubt; see the notes after the results.", "values": {"band_gap_eV": 1.22, "gap_type": "indirect", "least_direct_gap_eV": 1.42, "band_gap_with_spin_orbit_eV": 1.22, "sizes_of_the_largest_moments_within_atomic_spheres_μB": {"Sb": 0.19}}, "structure": {"cell": {"a": 4.948, "c": 7.962}, "sites": [["Ba", "1a", 0, 0, 0], ["Sb", "1b", 0, 0, 0.5], ["P", "2d", "1/3", "2/3", 0.2667], ["O", "2d", "1/3", "2/3", 0.0766], ["O", "6g", 0.0561, 0.3541, 0.3301]], "relaxed_in": "r²SCAN", "starting_structure": "a calculated one from the Alexandria database"}, "ground_state": {"method": "r²SCAN", "program": "dft", "energy_above_hull_meV_per_atom": 82, "band_gap_eV": 0.45, "band_gap_with_spin_orbit_eV": 0.45, "magnetic_order": "antiferromagnetic", "kind_of_order_is_decided_in_this_method": false}, "notes_on_the_results": {"notes": ["Spin–orbit coupling doesn't change the gap in r²SCAN on this structure, and so is taken not to change HSE06's.", "The remaining notes are on the crystal's structure and ground state.", "The magnetic order is undecided, since the lowest states are too close to rank with confidence.", "The gap depends on the order: in r²SCAN and on the same k-points, another state, with a net moment of 1.0 μB per formula unit, has a gap that is 0.17 eV narrower.", "By the formula's charges, its Sb has a partly filled s shell, so in the real crystal those ions may split into two valences, and have no moments. In our tests the lowest forms of BaBiO₃, SrBiO₃ and BiO₂ had two Bi sites and no moments."]}, "run_times": {"this_property": ["HSE06 single point with band energies (24 atoms, 36 k-points, bands at 3 k-points, spin-polarised): 54 s on 16 vCPUs (AMD EPYC)."]}}